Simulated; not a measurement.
{"formula": "Zn6Ga5", "space_group": "C2/m", "property": "electric field gradients and quadrupole couplings", "method": {"name": "r²SCAN", "program": "dft", "known_error": "In our tests on 74 crystals, 83 quadrupole couplings of various elements lay typically 10% from the measured ones, and within 25% four times in five, though small ones can be far off."}, "notes": ["The gradients are for atoms at rest. Vzz is the tensor's principal value of largest size. A coupling is the size of eQVzz/h, for the isotope's tabulated quadrupole moment Q (Stone, IAEA, INDC(NDS)-0833, 2021). A site's number counts its element's sites in the structure's order."], "caution": "Some of these results are doubtful; see the notes after them.", "structure": {"cell": {"a": 6.307, "b": 11.595, "c": 5.111, "beta": 102.88}, "sites": [["Zn", "4i", 0.3249, 0, 0.7652], ["Zn", "8j", 0.1636, 0.3801, 0.7026], ["Ga", "2a", 0, 0, 0], ["Ga", "4g", 0, 0.2452, 0], ["Ga", "4h", 0, 0.1476, 0.5]], "relaxed_in": "r²SCAN", "starting_structure": "a calculated one from the Alexandria database"}, "values": {"sites": {"Zn1": {"Vzz_1e21_V_per_m2": -3.09, "asymmetry": 0.05, "isotope": "67Zn", "quadrupole_coupling_size_MHz": 9.11, "highest_NQR_line_MHz": 2.73}, "Zn2": {"Vzz_1e21_V_per_m2": 2.28, "asymmetry": 0.68, "isotope": "67Zn", "quadrupole_coupling_size_MHz": 6.73, "highest_NQR_line_MHz": 1.88}, "Ga1": {"Vzz_1e21_V_per_m2": -5.82, "asymmetry": 0.05, "Vzz_axis": "along a", "isotope": "69Ga", "quadrupole_coupling_size_MHz": 24.1, "highest_NQR_line_MHz": 12.0}, "Ga2": {"Vzz_1e21_V_per_m2": 4.15, "asymmetry": 0.88, "Vzz_axis": "at 87° to its shortest bond (to Zn)", "isotope": "69Ga", "quadrupole_coupling_size_MHz": 17.1, "highest_NQR_line_MHz": 9.62}, "Ga3": {"Vzz_1e21_V_per_m2": -6.57, "asymmetry": 0.21, "Vzz_axis": "towards a neighbouring Zn", "isotope": "69Ga", "quadrupole_coupling_size_MHz": 27.2, "highest_NQR_line_MHz": 13.7}}}, "ground_state": {"method": "r²SCAN", "program": "dft", "energy_above_hull_meV_per_atom": 101, "magnetic_order": "none"}, "notes_on_the_results": {"notes": ["By Löwdin's projections, Ga1's p orbital along the axis of Vzz holds 1.14 electrons, and the two across it 0.75 each on average; Ga2's p orbital along the axis of Vzz holds 0.72 electrons, and the two across it 0.85 each on average; Ga3's p orbital along the axis of Vzz holds 0.97 electrons, and the two across it 0.72 each on average. These counts move charge from anions to cations, so they compare only between sites with like neighbours, and to about 0.03 electron. In our tests such counts followed large changes of a gradient, but not always those of about 10%.", "At Zn1 and Zn2, a coarser mesh of k-points may change the gradient by up to a quarter, or by 0.04 × 10²¹ V/m² where it is small.", "Where the asymmetry is near 1, Vzz's sign and axis say little."]}, "run_times": {"this_property": ["r²SCAN single point with electric field gradients, 2 runs (11 atoms): 14 s (540 k-points) and 26 s (1,080 k-points) on 16 vCPUs (AMD EPYC).", "r²SCAN single point (11 atoms, 576 k-points): 18 s on 16 vCPUs (AMD EPYC).", "Together these used 15 vCPU-minutes."]}}